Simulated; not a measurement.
{"formula": "C7H6AgClO3", "space_group": "C2/c", "property": "relaxed structure and formation energy", "method": {"name": "r²SCAN+rVV10", "program": "dft", "known_error": "On molecular and organic crystals with hydrogen in our tests, none with a Hubbard U, it put 14 formation energies 0.1 eV per atom below their measured enthalpies, and made volumes 5% too small, on average. Its competing phases and elements may have used any of our builds. Put on one zero, their energies agreed within 0.13 meV per atom in nine of ten, but about one magnetic run in fifty ended in another state."}, "notes": ["The hull is built from a list of measured and predicted phases of these elements, in the same method. Most of those were relaxed by a learned potential and then loosely by DFT, which in a few left the potential's cell as it was.", "In our tests the cohesive energies of 22 transition metals missed by 0.4 eV per atom on average, and a compound carries its elements' errors in proportion.", "The formation energy leaves out zero-point energy, which matters with so much hydrogen.", "An organic compound can lie far above the hull and still keep, since its bonds change only over high barriers.", "The groups are judged by their atoms' distances, and leave out bonds to metals.", "A label such as H1 counts that element's sites, in the structure's order.", "The formation energy is relative to fcc Ag, H₂ molecules, graphite, O₂ molecules and Cl₂ molecules.", "Our list of phases has no other structure of this formula, so none was compared.", "r²SCAN+rVV10 puts Cu's and Ag's filled d levels too high, so such a compound's gap is typically 0.6 to 1.1 eV too narrow, and can close."], "values": {"formation_energy_eV_per_atom": -0.371, "energy_above_hull_meV_per_atom": 238, "cohesive_energy_eV_per_atom": 4.87, "band_gap_eV": 2.99, "gap_is_direct": false, "least_direct_gap_eV": 3.01, "density_g_per_cm3": 2.41, "volume_Å3_per_atom": 10.78, "magnetic_order": "none", "covalent_groups_of_non_metals_per_formula_unit": {"H2O": 1, "C7H4ClO2": 1}, "dimensions_of_bonding": 1, "is_polar": false, "nearest_neighbours_Å": {"H–O": 0.98, "H–C": 1.08, "C–O": 1.27, "C–C": 1.38, "C–Cl": 1.73, "Ag–O": 2.1}, "neighbours": {"Ag": "2 O at 2.10 and 2.11 Å (177° apart) and 2 Ag at 2.89 and 3.02 Å [1 more O at 2.95 Å]", "H1 and H2": "1 O at 0.98 to 0.99 Å, facing 1 O at 1.65 to 1.68 Å (O–H···O 176 to 177°)", "H3, H4, H5 and H6": "1 C at 1.08 Å", "C1": "2 O at 1.27 Å (123° apart) and 1 C at 1.48 Å", "C2": "3 C (1 at 1.39, 1 at 1.40 and 1 at 1.48 Å)", "C3, C4, C5 and C6": "1 H at 1.08 Å and 2 C at 1.38 to 1.40 Å (C–C–C 119 to 121°)", "C7": "2 C at 1.39 Å (122° apart) and 1 Cl at 1.73 Å", "O1": "2 H at 0.98 and 0.99 Å (106° apart) and 1 Ag at 2.11 Å", "O2": "1 C at 1.27 Å and 1 Ag at 2.10 Å (C–O–Ag 114°)", "O3": "1 C at 1.27 Å", "Cl": "1 C at 1.73 Å"}, "lowest_mixture_of_other_formulas": [{"formula": "H2O", "space_group": "R-3", "share_of_atoms": 0.5, "formation_energy_eV_per_atom": -1.067, "structure_is_from": "the Materials Project"}, {"formula": "C", "share_of_atoms": 0.389}, {"formula": "AgCl", "space_group": "Fm-3m", "share_of_atoms": 0.111, "formation_energy_eV_per_atom": -0.673, "structure_is_from": "the Materials Project"}], "energy_above_that_mixture_meV_per_atom": 238}, "structure": {"cell": {"a": 35.519, "b": 4.144, "c": 10.961, "beta": 105.78}, "sites": [["Ag", "8f", 0.0055, 0.2388, 0.0996], ["H", "8f", 0.0573, 0.0448, 0.8398], ["H", "8f", 0.0588, 0.3354, 0.3398], ["H", "8f", 0.1135, 0.4034, 0.9794], ["H", "8f", 0.1333, 0.0733, 0.8278], ["H", "8f", 0.1775, 0.4072, 0.4552], ["H", "8f", 0.1979, 0.1119, 0.3053], ["C", "8f", 0.0805, 0.4521, 0.6657], ["C", "8f", 0.1192, 0.343, 0.6539], ["C", "8f", 0.1319, 0.4388, 0.5496], ["C", "8f", 0.1431, 0.1471, 0.7466], ["C", "8f", 0.1675, 0.3332, 0.5358], ["C", "8f", 0.1791, 0.0422, 0.7348], ["C", "8f", 0.1905, 0.1319, 0.628], ["O", "8f", 0.0515, 0.1471, 0.3844], ["O", "8f", 0.0614, 0.3545, 0.0818], ["O", "8f", 0.0685, 0.357, 0.7583], ["Cl", "8f", 0.2336, 0.0191, 0.1066]], "relaxed_in": "r²SCAN+rVV10", "before_relaxation": {"source": "a measured one from the Crystallography Open Database", "space_group": "C2/c", "cell": {"a": 35.978, "b": 4.053, "c": 12.32, "beta": 103.44}, "sites": [["Ag", "8f", 0.0083, 0.2287, 0.1046], ["H", "8f", 0.0441, 0.0983, 0.8291], ["H", "8f", 0.0591, 0.2802, 0.3758], ["H", "8f", 0.117, 0.4631, 0.9922], ["H", "8f", 0.1369, 0.1492, 0.7985], ["H", "8f", 0.1766, 0.356, 0.4754], ["H", "8f", 0.1954, 0.0366, 0.2809], ["C", "8f", 0.082, 0.4725, 0.6578], ["C", "8f", 0.1204, 0.3573, 0.6467], ["C", "8f", 0.1327, 0.4206, 0.5503], ["C", "8f", 0.1446, 0.1882, 0.7327], ["C", "8f", 0.1682, 0.3112, 0.5399], ["C", "8f", 0.1795, 0.0775, 0.7228], ["C", "8f", 0.1908, 0.138, 0.6246], ["O", "8f", 0.047, 0.081, 0.386], ["O", "8f", 0.0616, 0.3716, 0.0772], ["O", "8f", 0.0716, 0.4153, 0.7451], ["Cl", "8f", 0.2348, 0.0091, 0.1096]]}}, "measured": ["Measured at an unlisted temperature: a = 35.978 Å, b = 4.053 Å, c = 12.320 Å and β = 103.44° (Acta Crystallographica E, 2003; COD 2202212). The relaxed volume is 11.1% smaller. In the measured cell, the relaxed fractional coordinates put the farthest atom 0.51 Å from its measured place."], "notes_on_the_results": {"notes": ["DFT reaches this structure both by itself and after a learned potential has taken the relaxation's first steps. No distortion of lower symmetry was looked for, except any that an order of spins or orbitals brings, so the crystal may be unstable against one.", "Its volume ends 11% smaller and its cell's c ends 11% shorter than in the measured structure from which it began. The calculation leaves out thermal and zero-point expansion.", "The strongest bonds, judged by their lengths, form chains, and the shortest contact between those is H–O at 1.65 Å. Between atoms other than H it is O–O at 2.64 Å.", "No moments survive from a start with parallel spins.", "The band gap is indirect, from a point near k = (1, 0.2, 0) to the zone-boundary point k = (1, 0, 0). The least direct gap lies at the zone-boundary point k = (1, 0, 0). Here k is in the reciprocal axes of the conventional cell."]}, "run_times": {"relaxation_and_ground_state": ["The learned potential PET-MAD, first guess at the structure, which DFT may not use (72 atoms): 57 s on 4 vCPUs (AMD EPYC).", "r²SCAN+rVV10 single point, 2 runs (72 atoms, 20 k-points, spin-polarised): 32 to 33 s each on 16 vCPUs (Intel Xeon).", "r²SCAN+rVV10 relaxation, 4 runs (72 atoms): from 13 s (60 k-points, 2 steps) to 77 s (10 k-points, 14 steps) on 16 vCPUs, summing to 2.8 min.", "r²SCAN+rVV10 single point with band energies, 2 runs (72 atoms, 24 k-points): 17 s (bands at 13 k-points) and 36 s (bands at 41 k-points) on 16 vCPUs (Intel Xeon).", "Together these used 81 vCPU-minutes."]}}